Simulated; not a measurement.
{"formula": "KNaLiI3", "space_group": "P2_1/m", "property": "orbital make-up of the electronic states", "method": {"name": "r²SCAN+rVV10, with Löwdin's projections of the states", "program": "our DFT code", "known_error": "In our tests on 61 crystals, our DFT code and VASP agreed within 0.05 eV on a centre and 1 point on a share nine times in ten, but another choice of orbitals often changes a share by 10 to 60% of itself, and typically moves a centre by 0.1 eV, or by 0.3 for an early metal's d and 0.7 for a metal's p."}, "notes": ["Our DFT code projects the states on free atoms' orbitals, made orthogonal by Löwdin's method, and our own script averages over energy, so counts and shares are approximate.", "A shell's centre is the mean energy of the middle 80% of its filled states, over all its element's atoms, and its marks are the means around their 10% and 90% points. Its count includes its share of the bonds, so a formally empty shell has one too.", "Energies are from the valence-band top, and states are counted down to −17 eV. A shell may have gaps between its marks, so its centre is a mean and needn't be a level. Weight in a distant band can pull a mark far out, and the centre too.", "The shares of the highest filled and the lowest empty state are means over any states that are degenerate with them. Those within 0.3 eV can differ, since a flatter band nearby can outweigh that state.", "These states are calculated without spin–orbit coupling, which would split I 5p.", "The remaining notes are on the crystal's structure and ground state.", "The gap of a halide in r²SCAN+rVV10 is typically 25 to 35% too narrow, by our tests.", "With spin–orbit coupling a gap in r²SCAN+rVV10 is usually too narrow, so it needn't be nearer the real one than the gap without."], "caution": "Some of these results are doubtful; see the notes after them.", "values": {"filled_shells": {"K 3p": {"electrons_per_atom": 6.0, "centre_eV": -12.69, "lower_mark_eV": -12.7, "upper_mark_eV": -12.6}, "I 5p": {"electrons_per_atom": 5.7, "centre_eV": -1.03, "lower_mark_eV": -2.1, "upper_mark_eV": -0.3}}, "shares_within_0.3_eV_of_the_valence_band_top_percent": {"I 5p": 99, "the rest": 1}, "shares_within_0.3_eV_of_the_conduction_band_bottom_percent": {"I 5p": 4, "the rest": 96}, "shares_of_the_highest_filled_state_percent": {"I 5p": 99, "the rest": 1}, "shares_of_the_lowest_empty_state_percent": {"I 5p": 1, "the rest": 99}}, "structure": {"cell": {"a": 9.418, "b": 4.602, "c": 10.336, "beta": 104.65}, "sites": [["K", "2e", 0.1959, 0.25, 0.2284], ["Na", "2e", 0.6578, 0.25, 0.1324], ["Li", "2e", 0.0958, 0.25, 0.6067], ["I", "2e", 0.1016, 0.25, 0.8669], ["I", "2e", 0.5497, 0.25, 0.8197], ["I", "2e", 0.7947, 0.25, 0.4798]], "relaxed_in": "r²SCAN+rVV10", "starting_structure": "a calculated one from the Alexandria database"}, "ground_state": {"method": "r²SCAN+rVV10", "program": "our DFT code", "energy_above_hull_meV_per_atom": 25, "magnetic_order": "none"}, "notes_on_the_results": {"notes": ["The highest energy at which K 3p holds most of the states is −12.60 eV, and the next band begins 0.90 eV above that.", "The rest of the states lies in shells that aren't named, such as most elements' outer s, or in no orbital, as between the atoms. At the conduction-band bottom it is so large that the named shells are a poor description. Most metals' empty p shells aren't projected on, so their neighbours' counts and shares take in part of that weight."]}, "run_times": {"this_property": ["Our DFT code, r²SCAN+rVV10 single point with density of states (12 atoms, 54 k-points, 432-point k-mesh for the density of states): 19 s on 16 vCPUs (AMD EPYC)."]}}